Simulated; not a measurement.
{"formula": "CaAl2(CO3)2(OH)4·4H2O", "space_group": "P-1", "property": "effective masses", "method": {"name": "r²SCAN+rVV10 without spin–orbit coupling or phonons, as the bare bands' conductivity masses, averaged over each edge's carriers at 300 K", "program": "The DFT code and BoltzTraP2 26.3.1", "known_error": "We have no test on bands as narrow as its holes', whose masses depend strongly on the functional, and whose real carriers often hop as small polarons, while in our tests the electrons' masses of 12 semiconductors were 8% off HSE06's."}, "notes": ["A carrier's mass is the harmonic mean over directions.", "The distance to the next band is the least at one k-point, among the states within 0.1 eV of the edge.", "A density-of-states mass gives the effective density of states at 300 K, and can lie under the conductivity mass where a band isn't parabolic.", "Values are capped at 50 mₑ. A heavier mass is only rough, and the interpolation's noise can make it far too light.", "The remaining notes are on the crystal's structure and ground state.", "The gap in r²SCAN+rVV10 is typically 20 to 30% too narrow, by our tests."], "values": {"electron_mass_mₑ": 0.7, "electron_masses_by_direction_mₑ": {"at 10° from a": 0.6, "at 11° from the normal to the ab plane": 0.63, "at 4° from the normal to the ac plane": 0.95}, "electron_density_of_states_mass_mₑ": 0.66, "effective_density_of_conduction_states_at_300_K_per_cm3": 1.4e+19, "conduction_bottom_at": "Γ", "distance_to_the_next_conduction_band_eV": 0.24, "hole_mass_mₑ": 9.3, "hole_masses_by_direction_mₑ": {"along a": 3.4, "at 4° from b": 32, "normal to the ab plane": "over 50"}, "hole_density_of_states_mass_mₑ": 8.4, "effective_density_of_valence_states_at_300_K_per_cm3": 6.1e+20, "valence_top_at": "Γ", "distance_to_the_next_valence_band_eV": 0.0}, "structure": {"cell": {"a": 5.628, "b": 6.351, "c": 14.445, "alpha": 82.27, "beta": 84.13, "gamma": 85.4}, "sites": [["Ca", "2i", 0.1888, 0.391, 0.3956], ["Al", "2i", 0.0553, 0.305, 0.7986], ["Al", "2i", 0.4472, 0.6971, 0.2015], ["H", "2i", 0.0976, -0.0049, 0.3114], ["H", "2i", 0.1287, 0.9089, 0.6315], ["H", "2i", 0.0931, 0.827, 0.4492], ["H", "2i", 0.1491, 0.2523, 0.0396], ["H", "2i", 0.1832, 0.0139, 0.1688], ["H", "2i", 0.2188, 0.3911, 0.1804], ["H", "2i", 0.2637, 0.577, 0.8634], ["H", "2i", 0.3028, -0.0047, 0.8612], ["H", "2i", 0.3161, 0.712, 0.4929], ["H", "2i", 0.3653, 0.6941, 0.7196], ["H", "2i", 0.4107, 0.232, 0.071], ["H", "2i", 0.435, 0.9244, 0.7084], ["C", "2i", 0.2414, 0.7393, 0.0272], ["C", "2i", 0.3456, 0.3263, 0.62], ["O", "2i", 0.0274, 0.7259, 0.0693], ["O", "2i", 0.0449, 0.0637, 0.3692], ["O", "2i", 0.1337, 0.3493, 0.6629], ["O", "2i", 0.1428, 0.6992, 0.4911], ["O", "2i", 0.1731, 0.8874, 0.2171], ["O", "2i", 0.2068, 0.4962, 0.2255], ["O", "2i", 0.2402, 0.23, 0.0947], ["O", "2i", 0.2719, 0.7646, 0.9382], ["O", "2i", 0.2834, 0.5013, 0.8078], ["O", "2i", 0.3191, 0.1043, 0.8065], ["O", "2i", 0.3764, 0.2932, 0.5353], ["O", "2i", 0.4265, 0.727, 0.0736], ["O", "2i", 0.4315, 0.8067, 0.6714], ["O", "2i", 0.469, 0.6595, 0.3347]], "relaxed_in": "r²SCAN+rVV10", "starting_structure": "a measured one from the Crystallography Open Database"}, "ground_state": {"method": "r²SCAN+rVV10", "program": "dft", "energy_above_hull_meV_per_atom": 0, "magnetic_order": "none"}, "notes_on_the_results": {"notes": ["Holes, whose edge lies at Γ: 3.44 mₑ along a, 31.9 at 4° from b and 4600 normal to the ab plane, with a harmonic mean of 9.31. Their density-of-states mass, with all bands and valleys, is 8.35 mₑ. At the edge's own wavevector, the next band lies 0.09 eV lower. Among the states within 0.1 eV of the edge, that vertical distance falls to zero.", "The remaining notes are on the crystal's structure and ground state.", "Its volume ends 6% smaller than in the measured structure from which it began. The calculation leaves out thermal and zero-point expansion."]}, "run_times": {"this_property": ["r²SCAN+rVV10 single point with band energies, 5 runs (62 atoms, 24 k-points): from 27 s (bands at 246 k-points) to 94 s (bands at 152 k-points) on 16 vCPUs, summing to 4.8 min.", "BoltzTraP2, band interpolation and Boltzmann transport (62 atoms, 8 bands, 442 irreducible k-points): 6 s on 4 vCPUs (AMD EPYC).", "Together these used 76 vCPU-minutes."]}}